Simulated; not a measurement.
{"formula": "Ba2SnTe5", "space_group": "Pnma", "property": "Mössbauer parameters", "of": {"nucleus": "119Sn"}, "method": {"name": "r²SCAN+rVV10", "program": "dft", "known_error": "In our tests its isomer shifts missed 27 measured ones by 0.12 mm/s on average, and its splittings were typically a quarter off, and too large for tin(II)."}, "notes": ["The parameters are for atoms at rest. Velocities are for the γ ray of 23.87 keV. The splitting has the sign of eQVzz, for the excited level's tabulated quadrupole moment Q of −132 mb (Stone, IAEA, INDC(NDS)-0833, 2021).", "The isomer shift is against CaSnO₃ or SnO₂, from the density at the nucleus by a straight line that is fitted to the measured shifts of 27 sites. How well it ranks similar crystals hasn't been tested.", "Spin–orbit coupling is left out, which can move the gradients at and beside Sn and Te. In our tests it moved some heavy elements' by next to nothing, and Bi's in Bi₂Se₃ by over half."], "caution": "The crystal's structure or ground state is in some doubt; see the notes after the results.", "values": {"sites": {"Sn": {"isomer_shift_mm_per_s": 1.98, "quadrupole_splitting_mm_per_s": 0.97, "Vzz_1e21_V_per_m2": -11.7, "asymmetry": 0.18, "Vzz_axis": "along b"}}}, "structure": {"cell": {"a": 6.897, "b": 24.376, "c": 6.963}, "sites": [["Ba", "8d", 0.0061, 0.0996, 0.011], ["Sn", "4c", 0.3963, 0.25, 0.0873], ["Te", "4c", 0.4902, 0.25, 0.4821], ["Te", "8d", 0.0086, 0.1459, 0.5174], ["Te", "8d", 0.1442, 0.0031, 0.643]], "relaxed_in": "r²SCAN+rVV10", "starting_structure": "a calculated one from the Materials Project"}, "ground_state": {"method": "r²SCAN+rVV10", "program": "dft", "energy_above_hull_meV_per_atom": 5, "magnetic_order": "none"}, "notes_on_the_results": {"notes": ["By Löwdin's projections, Sn's valence shell holds 1.42 s and 2.25 p electrons, of which the p orbital along the axis of Vzz holds 0.80 electrons, and the two across it 0.73 each on average. These counts move charge from anions to cations, so they compare only between sites with like neighbours, and to about 0.03 electron. In our tests an imbalance of under 0.2 electron followed the gradient poorly. In a few test crystals an s electron was worth about +3.6 mm/s of shift, and a p electron −0.4.", "The remaining notes are on the crystal's structure and ground state.", "The crystal lies 5 meV per atom above another structure of this formula, in space group P2_1/c.", "The ground state's bands, in r²SCAN+rVV10, touch or overlap only slightly, and that functional can close a real gap."]}, "run_times": {"this_property": ["r²SCAN+rVV10 single point with electric field gradients, 2 runs (32 atoms): 52 s (50 k-points) and 53 s (96 k-points) on 16 vCPUs (AMD EPYC).", "r²SCAN+rVV10 single point (32 atoms, 72 k-points): 1.7 min on 16 vCPUs (AMD EPYC).", "Together these used 55 vCPU-minutes."]}}